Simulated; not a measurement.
{"formula": "Tm2Sn2O7", "space_group": "Fd-3m", "property": "refractive index and optical absorption", "method": {"name": "r²SCAN by independent particles, moved to HSE06's gap, without excitons, local fields, phonons or spin–orbit coupling", "program": "our DFT code"}, "notes": ["The 4f electrons of Tm are held in the core, so every transition from or to them is missing, and the real crystal can absorb light below these onsets.", "The remaining notes are on the crystal's structure and ground state.", "Tm is calculated as trivalent, with its 4f electrons held in the core, so their moment and levels are left out. Its PAW file is pslibrary's, regenerated with an added f projector that was set by agreement with VASP.", "Tm's empty 4f level may really lie below the conduction band, and narrow the gap.", "The gap in r²SCAN is usually too narrow, unless a real 4f level lies inside it.", "The ground state's values with spin–orbit coupling are our DFT code's without it, plus the changes that VASP finds in r²SCAN, since our DFT code can't add it with our PAW files that hold 4f electrons in the core."], "values": {"refractive_index_at_long_wavelengths": 1.93, "electronic_permittivity": 3.73, "refractive_index_at_589_nm": 1.96, "abbe_number": 44, "onset_of_direct_absorption_at_1_per_μm_eV": 5.14, "onset_above_band_gap_eV": 0.63, "onset_of_direct_absorption_at_10_per_μm_eV": 5.74, "direct_absorption_at_589_nm_per_μm": 0, "efficiency_of_an_ideal_solar_cell_0.5_μm_thick_by_direct_absorption_percent": 0.0}, "structure": {"origin_choice": 2, "cell": {"a": 10.298}, "sites": [["Tm", "16c", 0, 0, 0], ["Sn", "16d", 0.5, 0.5, 0.5], ["O", "8a", 0.125, 0.125, 0.125], ["O", "48f", 0.4096, 0.125, 0.125]], "relaxed_in": "r²SCAN", "starting_structure": "a calculated one from the Materials Project"}, "ground_state": {"method": "r²SCAN", "program": "our DFT code", "energy_above_hull_meV_per_atom": 0, "magnetic_order_without_4f_moments": "none"}, "notes_on_the_results": {"notes": ["Every transition is moved up by 0.95 eV, which makes the least direct gap 4.50 eV, as in HSE06. That is also its band gap.", "The transition across r²SCAN's least direct gap, at Γ, is forbidden or nearly so: its Kane energy 2|p|²/m is under 0.01 eV. The first transition at that point whose mean Kane energy is 1 eV or more lies 0.63 eV higher.", "Direct absorption that is under 1 per μm, but can still matter in a thick piece, begins at the least direct gap of 4.50 eV.", "Up to 12 eV, the mean ε₂, smoothed, has peaks of 2.2 at 6.5 eV, 5.7 at 8.8 eV, 3.9 at 10.3 eV and 4.7 at 11.4 eV.", "The onsets share the error of HSE06's gap. In our tests on crystals other than halides to which it gave 4 to 6 eV, HSE06 missed 14 measured band gaps by 0.4 eV on average, nearly always too narrow, and 28 edges of absorption by as much, either way."], "on_the_method": {"known_error": "We have no test with 4f electrons held in the core, and in our tests on 54 other crystals with direct gaps over 1.2 eV, it missed the refractive index measured below the gap by 3% on average."}}, "run_times": {"this_property": ["Our DFT code, HSE06 single point with band energies (22 atoms, 3×3×3 k-mesh, bands at 3 k-points): 79 s on 16 vCPUs (AMD EPYC).", "Our DFT code, r²SCAN single point with independent-particle optics, 2 runs (22 atoms, 4×4×4 k-mesh): 15 s (1 k-point for the optics, 57 empty bands) and 2.3 min (82 empty bands) on 4 vCPUs (AMD EPYC).", "Together these used 31 vCPU-minutes."]}}